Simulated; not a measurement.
{"formula": "CaPd4Ag", "space_group": "F-43m", "property": "orbital make-up of the electronic states", "method": {"name": "r²SCAN, with Löwdin's projections of the states", "program": "our DFT code", "known_error": "In our tests on 61 crystals, our DFT code and VASP agreed within 0.05 eV on a centre and 1 point on a share nine times in ten, but another choice of orbitals often changes a share by 10 to 60% of itself, and typically moves a centre by 0.1 eV, or by 0.3 for an early metal's d and 0.7 for a metal's p."}, "notes": ["Our DFT code projects the states on free atoms' orbitals, made orthogonal by Löwdin's method, and our own script averages over energy, so counts and shares are approximate.", "A shell's centre is the mean energy of the middle 80% of its filled states, over all its element's atoms, and its marks are the means around their 10% and 90% points. Its count includes its share of the bonds, so a formally empty shell has one too.", "Energies are from the Fermi level, and states are counted down to −12 eV. A shell may have gaps between its marks, so its centre is a mean and needn't be a level. Weight in a distant band can pull a mark far out, and the centre too.", "Densities of states are of both spins, and are converged to about 5%, except beside narrow peaks and in dips. Those at the Fermi level are averaged over about 0.1 eV, so beside a steep edge they take in its tail.", "The rest of the states lies in shells that aren't named, such as most elements' outer s, or in no orbital, as between the atoms. Most metals' empty p shells aren't projected on, so their neighbours' counts and shares take in part of that weight.", "The empty d shell of Ca is projected on for the shares, and not for the counts.", "The d shell of Ca is wide enough to take in part of the neighbours' states, so its weight at the Fermi level can be too high."], "structure": {"cell": {"a": 7.505}, "sites": [["Ca", "4a", 0, 0, 0], ["Pd", "16e", 0.6246, 0.6246, 0.6246], ["Ag", "4c", 0.25, 0.25, 0.25]], "relaxed_in": "r²SCAN", "starting_structure": "a calculated one from the Alexandria database"}, "values": {"filled_shells": {"Pd 4d": {"electrons_per_atom": 9.4, "centre_eV": -2.63, "lower_mark_eV": -4.5, "upper_mark_eV": -1.0}, "Ag 4d": {"electrons_per_atom": 9.9, "centre_eV": -4.22, "lower_mark_eV": -4.8, "upper_mark_eV": -2.6}}, "states_at_the_fermi_level_per_eV_per_atom": 0.59, "mean_states_per_eV_per_atom_in_ranges_from_the_fermi_level": {"−1.5 to 0 eV": 1.2, "−0.3 to 0 eV": 0.5, "0 to 0.3 eV": 0.63, "0 to 1.5 eV": 0.34}, "shares_at_the_fermi_level_percent": {"Pd 4d": 70, "Ca 3d": 6, "Ag 4d": 1, "the rest": 23}, "states_at_the_fermi_level_per_eV_per_atom_of_its_element": {"Ca 3d": 0.22, "Pd 4d": 0.62, "Ag 4d": 0.026}}, "ground_state": {"method": "r²SCAN", "program": "our DFT code", "energy_above_hull_meV_per_atom": 16, "magnetic_order": "none"}, "notes_on_the_results": {"notes": ["Within 1.5 eV of the Fermi level the density of states, per eV and atom and averaged over about 0.1 eV, is highest (2.82) at −1.45 eV. It stays above half of that from −2.03 to −1.07 eV, which reaches beyond those 1.5 eV. Within 1.5 eV of the Fermi level it is lowest (0.19) at +0.95 eV."]}, "run_times": {"this_property": ["Our DFT code, r²SCAN single point with density of states, 2 runs (6 atoms, 8×8×8 k-mesh, 15×15×15 k-mesh for the density of states): 29 to 30 s each on 4 vCPUs (AMD EPYC).", "Of these, the runs added for the analysis of the shells (methods run: r²SCAN) used 2.0 vCPU-minutes.", "Of these, the runs added for the analysis of the Fermi level (methods run: r²SCAN) used 1.9 vCPU-minutes.", "A calculation may also rest on runs that weren't added for it."]}}